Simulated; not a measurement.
{"formula": "Rb2CaNp3O12", "space_group": "C2/m", "property": "relaxed structure and formation energy", "method": {"name": "r²SCAN", "program": "dft", "known_error": "On compounds of Pa to Cm in our tests, with or without rVV10, it missed over 50 measured formation enthalpies by 0.07 to 0.08 eV per atom and 147 volumes by 2.2% on average."}, "notes": ["A learned potential took the relaxation's first steps, and DFT finished it. No distortion of lower symmetry was looked for, except any that an order of spins or orbitals brings, so the crystal may be unstable against one.", "The values with spin–orbit coupling rest on a further run, with no atom moved and the spins started along c. All the others leave it out. With Pa to Cm we haven't tested the coupling's effect on the formation energy against measurement, and it can differ much between functionals and between programs.", "The hull is built from a list of measured and predicted phases of these elements, in the same method. Most of those were relaxed by a learned potential and then loosely by DFT, which in a few left the potential's cell as it was.", "In our tests the cohesive energies of Th to Cm missed by up to 1 eV per atom.", "The states at the Fermi level are averaged over about 0.1 eV.", "A label such as Np1 counts that element's sites, in the structure's order.", "The formation energy is relative to bcc Rb, fcc Ca, α-Np and O₂ molecules.", "Our list of phases has no other structure of this formula, so none was compared.", "A partly filled 5f shell has several states in r²SCAN, and a calculation can end in one that is up to 0.1 eV per atom above the lowest, with another gap and another ranking of the magnetic orders. An order of the 5f electrons can distort a crystal far more here than it really does: in our tests it strained a cubic one by 3.5%.", "The moments on neptunium are the spins alone, without the orbital moment, which opposes the spin and is usually as large or larger. The real moments on neptunium, and their order, may be quite different, or they may vanish.", "Neptunium has no stable isotope, so this crystal is radioactive.", "r²SCAN can give a metal moments that are too large, or that the real one lacks, and can choose the wrong order."], "caution": "Some of these results are doubtful; see the notes after them.", "structure": {"cell": {"a": 12.905, "b": 7.983, "c": 7.672, "beta": 122}, "sites": [["Rb", "4i", 0.4028, 0, 0.659], ["Ca", "2a", 0, 0, 0], ["Np", "2c", 0, 0, 0.5], ["Np", "4e", 0.25, 0.25, 0], ["O", "4i", 0.0762, 0, 0.3511], ["O", "4i", 0.3068, 0, 0.0819], ["O", "8j", 0.1173, 0.1888, 0.6886], ["O", "8j", 0.1321, 0.2237, 0.068]], "relaxed_in": "r²SCAN", "before_relaxation": {"source": "a calculated one from the Alexandria database", "space_group": "R-3m", "cell": {"a": 8.043, "c": 18.447}, "sites": [["Rb", "6c", 0, 0, 0.3749], ["Ca", "3a", 0, 0, 0], ["Np", "9d", 0.5, 0, 0.5], ["O", "18h", 0.1269, 0.8731, 0.1797], ["O", "18h", 0.1455, 0.8545, 0.9347]]}}, "values": {"formation_energy_eV_per_atom": -2.772, "energy_above_hull_meV_per_atom": 73, "cohesive_energy_eV_per_atom": 5.59, "band_gap_eV": 0.0, "states_at_fermi_level_per_eV_per_atom": 0.59, "unenhanced_sommerfeld_coefficient_mJ_per_K2_per_mol_of_atoms": 1.39, "density_g_per_cm3": 5.52, "volume_Å3_per_atom": 18.62, "magnetic_order": "ferromagnetic", "kind_of_order_is_decided_in_this_method": false, "net_moment_μB_per_formula_unit": 1.0, "formation_energy_with_spin_orbit_eV_per_atom": -2.828, "band_gap_with_spin_orbit_eV": 0.0, "states_at_fermi_level_with_spin_orbit_per_eV_per_atom": 0.53, "dimensions_of_bonding": 3, "is_polar": false, "nearest_neighbours_Å": {"Np–O": 1.86, "Ca–O": 2.33, "Rb–O": 3.18}, "neighbours": {"Rb": "10 O at 3.18 to 3.69 Å [3 more O at 3.91 to 4.00 Å]", "Ca": "6 O at 2.33 Å [CaO₆ octahedron, angles 80 to 100°]", "Np1": "6 O (2 at 1.86 and 4 at 2.08 Å) [NpO₆ octahedron, uneven bonds]", "Np2": "6 O (2 at 1.86, 2 at 2.10 and 2 at 2.13 Å, the nearest two 180° apart) [NpO₆ octahedron, uneven bonds, angles 86 to 94°]", "O1": "1 Np at 1.86 Å, 1 Ca at 2.33 Å and 1 Rb at 3.58 Å", "O2": "2 Np at 2.10 Å (143° apart) and 1 Rb at 3.18 Å", "O3": "2 Np at 2.08 and 2.13 Å (143° apart) and 2 Rb at 3.55 and 3.64 Å", "O4": "1 Np at 1.86 Å, 1 Ca at 2.33 Å and 2 Rb at 3.23 and 3.69 Å"}, "shortest_distances_of_other_pairs_Å": {"Ca–Np": 3.79, "Np–Np": 3.99}, "lowest_mixture_of_other_formulas": [{"formula": "Rb2Np2O7", "space_group": "Imma", "share_of_atoms": 0.611, "formation_energy_eV_per_atom": -2.879, "structure_is_by_analogy": true}, {"formula": "CaNpO4", "space_group": "P2_1/c", "share_of_atoms": 0.333, "formation_energy_eV_per_atom": -3.252, "structure_is_from": "Alexandria"}, {"formula": "O2", "space_group": "C2/m", "share_of_atoms": 0.056, "formation_energy_eV_per_atom": -0.028, "structure_is_from": "the Materials Project"}], "energy_above_that_mixture_meV_per_atom": 73}, "notes_on_the_results": {"notes": ["The crystal's relaxation began in space group R-3m with 18 atoms in the primitive cell, and didn't keep that symmetry.", "Through its 6 O, Ca shares corners with 6 Np. Through its 6 O, each Np shares corners with 2 Ca and 4 Np (Np–O–Np 143°). That count leaves out Rb.", "The magnetic order is undecided, since the lowest states are too close to rank with confidence.", "Any gap is under 0.05 eV. Its Fermi level lies less than 0.1 eV above a gap of about 0.7 eV, with 1 electron between them for every 18 atoms, and less than 0.1 eV below a gap of about 0.4 eV, with 1 hole between them for every 18 atoms. r²SCAN puts the filled 5f levels of neptunium too high and the empty ones too low, which can close a gap, and then makes its magnetic order unreliable. Such salts are usually insulators, so the real crystal may well have a gap."]}, "run_times": {"relaxation_and_ground_state": ["The learned potential PET-OMat, first guess at the structure, which DFT may not use (18 atoms): 15 s on 4 vCPUs (AMD EPYC).", "r²SCAN single point, 3 runs (18 atoms): from 35 s (108 k-points, light settings) to 81 s (98 k-points, spin-polarised, light settings) on 4 vCPUs (Intel Xeon), summing to 2.8 min.", "r²SCAN single point, 16 runs (spin-polarised): from 18 s (36 atoms, 49 k-points, light settings) to 10 min (36 atoms, 54 k-points, light settings) on 16 vCPUs, summing to 34 min.", "r²SCAN relaxation, 3 runs (spin-polarised): from 84 s (18 atoms, 5×5×5 k-mesh, 7 steps) to 9.4 min (36 atoms, 64 k-points, 13 steps) on 16 vCPUs (Intel Xeon), summing to 17 min.", "r²SCAN single point with band energies, 2 runs (18 atoms, 400 k-points, spin-polarised): 2.6 min (bands at 20 k-points) and 3.6 min (bands at 222 k-points) on 16 vCPUs (Intel Xeon).", "r²SCAN single point with density of states (18 atoms, 60 k-points, 480-point k-mesh for the density of states, spin-polarised): 90 s on 16 vCPUs (Intel Xeon).", "r²SCAN+SOC single point with density of states (18 atoms, 60 k-points, 480-point k-mesh for the density of states): 9.5 min on 16 vCPUs (Intel Xeon).", "Together these used 18 vCPU-hours."]}}